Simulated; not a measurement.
{"formula": "MnNpO4", "space_group": "Cmmm", "property": "relaxed structure and formation energy", "method": {"name": "r²SCAN+U (U = 1.7 eV on Mn and 1 eV on Np)", "program": "dft", "known_error": "On 18 oxides and halides of Np and Pu in our tests, each left out of the fit of its elements' energies, it missed measured formation enthalpies by 0.04 eV per atom on average, but, partly against estimated enthalpies, it put some halides 0.05 to 0.27 too low."}, "notes": ["A learned potential took the relaxation's first steps, and DFT finished it. No distortion of lower symmetry was looked for, except any that an order of spins or orbitals brings, so the crystal may be unstable against one.", "The values with spin–orbit coupling rest on a further run, with no atom moved and the spins started along c. All the others leave it out.", "The hull is built from a list of measured and predicted phases of these elements, in the same method. Most of those were relaxed by a learned potential and then loosely by DFT, which in a few left the potential's cell as it was.", "The energies of the metals with a U, and of O₂, F₂ and Cl₂, each have a shift that is fitted to measured formation enthalpies.", "The states at the Fermi level are averaged over about 0.1 eV.", "A label such as O1 counts that element's sites, in the structure's order.", "The formation energy is relative to Mn's fitted energy, Np's fitted energy and O₂'s fitted energy.", "Our list of phases has no other structure of this formula, so none was compared.", "The moments on neptunium are the spins alone, without the orbital moment, which opposes the spin and is usually as large or larger. The real moments on neptunium, and their order, may be quite different, or they may vanish.", "Neptunium has no stable isotope, so this crystal is radioactive.", "The formation energy isn't corrected for spin–orbit coupling.", "r²SCAN+U can choose the wrong magnetic order, or give one to a crystal that really has none."], "caution": "Some of these results are doubtful; see the notes after them.", "structure": {"cell": {"a": 6.604, "b": 6.558, "c": 3.488}, "sites": [["Mn", "2a", 0, 0, 0], ["Np", "2c", 0.5, 0, 0.5], ["O", "4h", 0.2015, 0, 0.5], ["O", "4i", 0, 0.2995, 0]], "relaxed_in": "r²SCAN+U (U = 1.7 eV on Mn and 1 eV on Np)", "before_relaxation": {"source": "a calculated one, made by putting other elements into a structure from the Materials Project or the Crystallography Open Database and relaxing it with the learned potential PET-OMat", "space_group": "Cmmm", "cell": {"a": 6.674, "b": 6.843, "c": 3.47}, "sites": [["Mn", "2a", 0, 0, 0], ["Np", "2c", 0.5, 0, 0.5], ["O", "4h", 0.207, 0, 0.5], ["O", "4i", 0, 0.3115, 0]]}}, "values": {"formation_energy_eV_per_atom": -2.67, "energy_above_hull_meV_per_atom": 79, "band_gap_eV": 0.0, "states_at_fermi_level_per_eV_per_atom": 0.16, "unenhanced_sommerfeld_coefficient_mJ_per_K2_per_mol_of_atoms": 0.37, "density_g_per_cm3": 7.82, "volume_Å3_per_atom": 12.59, "magnetic_order": "ferromagnetic", "kind_of_order_is_decided_in_this_method": false, "net_moment_μB_per_formula_unit": 6.0, "band_gap_with_spin_orbit_eV": 0.0, "states_at_fermi_level_with_spin_orbit_per_eV_per_atom": 0.15, "dimensions_of_bonding": 3, "is_polar": false, "nearest_neighbours_Å": {"Mn–O": 1.96, "Np–O": 1.97}, "neighbours": {"Mn": "6 O (2 at 1.96 and 4 at 2.19 Å) [MnO₆ octahedron, uneven bonds, angles 75 to 105°]", "Np": "6 O (2 at 1.97 and 4 at 2.18 Å) [NpO₆ octahedron, uneven bonds, angles 74 to 106°]", "O1": "1 Np at 1.97 Å and 2 Mn at 2.19 Å", "O2": "1 Mn at 1.96 Å and 2 Np at 2.18 Å"}, "shortest_distances_of_other_pairs_Å": {"Mn–Mn": 3.49, "Np–Np": 3.49, "Mn–Np": 3.71}, "lowest_mixture_of_other_formulas": [{"formula": "MnO2", "space_group": "P4_2/mnm", "share_of_atoms": 0.5, "formation_energy_eV_per_atom": -1.836, "structure_is_from": "the Materials Project"}, {"formula": "NpO2", "space_group": "Fm-3m", "share_of_atoms": 0.5, "formation_energy_eV_per_atom": -3.662, "structure_is_from": "the Materials Project"}], "energy_above_that_mixture_meV_per_atom": 79}, "notes_on_the_results": {"notes": ["Through its 6 O, Mn shares edges with 2 Mn, and corners with 8 Np. Through its 6 O, Np shares edges with 2 Np, and corners with 8 Mn.", "The relaxed crystal is itself among the listed phases, one built by analogy.", "Occupations of the d and f shells' natural orbitals, out of 1 for each spin, with U = 1.7 eV on Mn and 1 eV on Np: Mn, majority 0.99 × 3, 0.97, 0.76 and minority 0.15, 0.10, 0.05 × 2, 0.03; Np, majority 1.00, 0.59, 0.50, 0.30, 0.22, 0.13, 0.09 and minority 0.30, 0.18, 0.14, 0.10, 0.07, 0.06, 0.01. These 5f orbitals are found without spin–orbit coupling, which would mix them, so the real states are combinations of them.", "The electrons with a U may settle in several states, and this is the lowest that a search found in this cell.", "It has no gap, as the valence and conduction bands overlap, by at least 0.52 eV.", "With spin–orbit coupling it has no gap, as the valence and conduction bands, of both spins together, overlap by at least 0.42 eV. Without it there is none, as they overlap by at least 0.52 eV. The two overlaps come from different k-points, so a change in them needn't all be the coupling's.", "The crystal comes out as a metal with its U, which suits insulators: a U favours moments, and an order of charges or orbitals that would open a gap can be missed."]}, "run_times": {"relaxation_and_ground_state": ["r²SCAN+U single point, 25 runs (spin-polarised): from 5 s (6 atoms, 64 k-points, light settings) to 4.9 min (12 atoms, 256 k-points) on 4 vCPUs, summing to 21 min.", "r²SCAN+U search for the lowest filling of the orbitals, 3 runs (spin-polarised, light settings): from 5 s (6 atoms, 54 k-points) to 21 s (12 atoms, 18 k-points) on 4 vCPUs, summing to 38 s.", "r²SCAN+U relaxation, 4 runs (spin-polarised): from 77 s (6 atoms, 216 k-points, 9 steps) to 12 min (12 atoms, 120 k-points, 18 steps) on 4 vCPUs, summing to 23 min.", "r²SCAN+U relaxation, 2 runs (12 atoms, spin-polarised): 3.1 min (120 k-points, 10 steps) and 6.1 min (280 k-points, 9 steps) on 16 vCPUs.", "r²SCAN+U single point with band energies, 6 runs (6 atoms, 1,152 k-points, spin-polarised): from 69 s (bands at 13 k-points) to 2.2 min (bands at 415 k-points) on 4 vCPUs, summing to 10 min.", "r²SCAN+U single point with density of states (6 atoms, 250 k-points, 2,000-point k-mesh for the density of states, spin-polarised): 1.8 min on 4 vCPUs (Intel Xeon Platinum 8223CL).", "r²SCAN+U+SOC single point with density of states (6 atoms, 250 k-points, 2,000-point k-mesh for the density of states): 61 s on 16 vCPUs (AMD EPYC).", "r²SCAN+U+SOC single point with band energies (6 atoms, 250 k-points, bands at 20 k-points): 2.3 min on 4 vCPUs (Intel Xeon 6975P-C).", "Together these used 6.7 vCPU-hours."]}}